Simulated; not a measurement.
{"formula": "Pu2Br2Cl3", "space_group": "C2/m", "property": "effective masses", "method": {"name": "r²SCAN+rVV10 without spin–orbit coupling or phonons, as the bare bands' conductivity masses, averaged over each edge's carriers at 300 K", "program": "The DFT code and BoltzTraP2 26.3.1"}, "notes": ["A carrier's mass is the harmonic mean over directions.", "The distance to the next band is the least at one k-point, among the states within 0.1 eV of the edge.", "A density-of-states mass is that of one band with both spins which would hold as many carriers.", "The moments are held in their order, which a real crystal may have lost at 300 K. Another order, even of nearly the same energy, can halve or double a heavy mass.", "Values are capped at 50 mₑ. A heavier mass is only rough, and the interpolation's noise can make it far too light.", "In reality an actinide's 5f bands are much changed by spin–orbit coupling and by correlation, which are left out, so the figures for any edge that is made of them are only a rough guide.", "Coordinates of k are in the reciprocal axes of the conventional cell.", "The remaining notes are on the crystal's structure and ground state.", "A partly filled 5f shell has several states in r²SCAN, and a calculation can end in one that is up to 0.1 eV per atom above the lowest, with another gap and another ranking of the magnetic orders. In our tests, r²SCAN put plutonium's dihalides, Pu₂Cl₅ and Pu₂Br₅ 50 to 150 meV per atom below mixtures of the metal and the trihalide. That is doubtful, since a study of the phase diagram of Pu and PuCl₃ found no lower chloride (Los Alamos report LADC-5728).", "r²SCAN puts the filled 5f levels of plutonium too high and the empty ones too low, so the real gap may be much wider than r²SCAN's, as it was by 1.5 to 2 eV in our tests of three dioxides.", "r²SCAN+rVV10 can choose the wrong magnetic order, or give one to a crystal that really has none."], "caution": "Some of these results are doubtful; see the notes after them.", "structure": {"cell": {"a": 11.024, "b": 4.336, "c": 7.934, "beta": 110.64}, "sites": [["Pu", "4i", 0.3433, 0, 0.7808], ["Br", "4i", 0.3496, 0, 0.1859], ["Cl", "2a", 0, 0, 0], ["Cl", "4i", 0.1302, 0, 0.4413]], "relaxed_in": "r²SCAN+rVV10", "starting_structure": "a calculated one from the Alexandria database"}, "values": {"electron_mass_mₑ": 22, "electron_masses_by_direction_mₑ": {"along b": 10, "at 7° from the normal to the ab plane": 31, "at 7° from a": "over 50"}, "electron_density_of_states_mass_mₑ": 12, "effective_density_of_conduction_states_at_300_K_per_cm3": 1e+21, "conduction_bottom_at": "zone-boundary point k = (0.5, 0.5, 0)", "distance_to_the_next_conduction_band_of_its_spin_eV": 0.18, "distance_to_the_conduction_bottom_of_the_other_spin_eV": 1.31, "hole_mass_mₑ": 18, "hole_masses_by_direction_mₑ": {"along b": 9.2, "at 9° from the normal to the bc plane": 30, "at 9° from c": 47}, "hole_density_of_states_mass_mₑ": 15, "effective_density_of_valence_states_at_300_K_per_cm3": 1.5e+21, "valence_top_at": "zone-boundary point k = (0.5, 0.5, −0.5)", "distance_to_the_next_valence_band_of_its_spin_eV": 0.0, "distance_to_the_valence_top_of_the_other_spin_eV": 2.83}, "ground_state": {"method": "r²SCAN+rVV10", "program": "dft", "energy_above_hull_meV_per_atom": 0, "magnetic_order": "ferromagnetic"}, "notes_on_the_results": {"notes": ["Electrons, whose edge lies at the zone-boundary point k = (0.5, 0.5, 0): 10.4 mₑ along b, 31.4 at 7° from the normal to the ab plane and 150 at 7° from a, with a harmonic mean of 22.3. Their density-of-states mass, that of one band with both spins which would hold as many carriers as all their valleys do, is 11.6 mₑ. At the edge's own wavevector, the next band of its spin lies 0.26 eV higher. Among the states within 0.1 eV of the edge, that vertical distance falls to about 0.18 eV. The other spin's edge lies about 1.31 eV higher.", "The valence band comes within 0.02 eV of its top at the zone-boundary point k = (0.5, 0.5, 0) too.", "The gap of these bands, 0.29 eV, is well under HSE06's, 0.70, so their edges may be other states than the real ones, or have other shapes.", "The remaining notes are on the crystal's structure and ground state.", "The ground state's moments on plutonium are the spins alone, without the orbital moments that spin–orbit coupling brings. The real moments on plutonium, and their order, may be quite different, or they may vanish."], "on_the_method": {"known_error": "We have no test on magnets or on bands as narrow as its electrons' and holes', whose masses depend strongly on the functional, and whose real carriers often hop as small polarons."}}, "run_times": {"this_property": ["r²SCAN+rVV10 single point with band energies, 5 runs (7 atoms, 240 k-points, spin-polarised): from 40 s (bands at 86 k-points) to 1.8 min (bands at 320 k-points) on 16 vCPUs (Intel Xeon), summing to 6.4 min.", "BoltzTraP2, band interpolation and Boltzmann transport (7 atoms, 8 bands, 343 irreducible k-points): 6 s on 4 vCPUs (AMD EPYC).", "Together these used 1.7 vCPU-hours."]}}